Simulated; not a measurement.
{"formula": "ZnS", "space_group": "F-43m", "property": "a dopant's or impurity's charge states, levels and formation energy", "of": {"defect": "interstitial Na"}, "series": ["Guests between the atoms in ZnS (F-43m)", "Na between the atoms in different crystals"], "results": {"r²SCAN": {"method": {"name": "r²SCAN supercell at one k-point, searched from several starting structures in PBEsol, corrected for its size, and set against HSE06's band edges, with the energies of the states that are stable or nearly so from a larger supercell of 128 atoms", "program": "VASP 6.6.1 for the supercells and the alignment of the band edges, and our DFT code for the host's permittivities, gap in HSE06 and competing phases, with our own scripts for the search, the relaxations and the size correction", "known_error": "As it's run here, against 10 measured levels of interstitials (all in Si or Ge), this method was 0.08 eV off on average, or 7% of the gap (18% at worst), where guessing mid-gap is 27% off. Any that it didn't find in the gap (2) count as at its edge. That passed our mark. The tests of the method as it's run here weren't blind: the calculation, and our rules for which values count, were refined after results on those cases had been seen, though nothing was fitted to them. Formation energies were checked only for 8 interstitial 3d metals in Si, and were 0.43 eV (16%) from measured ones on average, and mostly too low.", "formation_energies": "They are VASP's, all raised by 0.03 eV, which is our DFT code's difference from it on single points at a charge of +1, each with its own elements. That is because VASP's PAW files here are lighter."}, "values": {"host_band_gap_in_HSE06_eV": 3.38, "stable_charges": [1, 0], "transition_levels": [{"charges": "+1/0", "rests_on": "a hydrogen-like model with r²SCAN's band mass", "above_valence_band_eV": 3.34, "below_conduction_band_eV": 0.04, "kind": "shallow donor"}], "formation_energy_with_fermi_level_at_valence_band_top_eV": {"+1": -0.36, "0": 2.98}, "formation_energy_with_fermi_level_in_mid_gap_eV": 1.33, "growth_for_these_energies": {"favours_the_defect": "most", "chemical_potentials_from_elements_at_0_K_eV": {"Na": -1.02}, "in_equilibrium_with": ["solid NaZn₁₃ from the Materials Project", "solid Na₄Zn₃S₅ from the Materials Project"]}}, "bader_charges": {"method": "Bader's partition of r²SCAN's density in our DFT code, on VASP's structures and spins, in units of e. They are usually much smaller than formal charges.", "by_the_cell's_charge": {"+1": {"guest": 0.81, "nearest_neighbours": [{"element": "Zn", "count": 4, "mean_charge": 0.93, "in_the_perfect_crystal": 0.97}, {"element": "S", "count": 6, "mean_charge": -1.0, "in_the_perfect_crystal": -0.97}]}}}, "second_code": {"method": "Our DFT code repeated the stable states in r²SCAN as single points on VASP's structures and spins, with its own PAW files and its own energies of the elements. It then searched each for a lower electronic state, with the spin free and the atoms held. The structures, the band edges, any change in a larger supercell and any hydrogen-like estimate are taken from the first calculation, so those aren't checked.", "formation_energy_from_the_elements_in_mid_gap": {"VASP_eV": 0.28, "dft_eV": 0.31, "difference_as_percent": 12.3}, "search_by_charge": {"+1": "It found no state more than 0.05 eV lower."}}}, "HSE06": {"method": {"name": "HSE06 supercell at one k-point, with the atoms relaxed from where r²SCAN left them after a search in PBEsol, and corrected for its size, with r²SCAN's changes of energy in a larger supercell of 128 atoms", "program": "Our DFT code, after the semilocal runs in VASP 6.6.1, with our own scripts for the search, the relaxations and the size correction", "known_error": "As it's run here, against 9 measured levels of interstitials (all in Si or Ge), this method was 0.13 eV off on average, or 12% of the gap (28% at worst), where guessing mid-gap is 26% off. Any that it didn't find in the gap (2) count as at its edge. That missed our pass mark, since it lacked over a fifth of the levels. It gave no value for 1 more. The tests of the method as it's run here weren't blind: the calculation, and our rules for which values count, were refined after results on those cases had been seen, though nothing was fitted to them."}, "values": {"host_band_gap_eV": 3.38, "stable_charges": [1, 0], "transition_levels": [{"charges": "+1/0", "rests_on": "a hydrogen-like model with r²SCAN's band mass", "above_valence_band_eV": 3.34, "below_conduction_band_eV": 0.04, "kind": "shallow donor"}]}}, "DD-RSH-CAM": {"method": {"name": "DD-RSH-CAM supercell at one k-point, with the atoms relaxed from where r²SCAN left them after a search in PBEsol, and corrected for its size, with r²SCAN's changes of energy in a larger supercell of 128 atoms", "program": "Our DFT code, after the semilocal runs in VASP 6.6.1, with our own scripts for the search, the relaxations and the size correction", "known_error": "As it's run here, against 9 measured levels of interstitials (all in Si or Ge), this method was 0.23 eV off on average, or 20% of the gap (54% at worst), and mostly too high, where guessing mid-gap is 26% off. Any that it didn't find in the gap (2) count as at its edge. That missed our pass mark, since it lacked over a fifth of the levels. It gave no value for 1 more. The tests of the method as it's run here weren't blind: the calculation, and our rules for which values count, were refined after results on those cases had been seen, though nothing was fitted to them."}, "values": {"host_band_gap_eV": 4.09, "stable_charges": [1, 0], "transition_levels": [{"charges": "+1/0", "rests_on": "a hydrogen-like model with r²SCAN's band mass", "above_valence_band_eV": 4.06, "below_conduction_band_eV": 0.04, "kind": "shallow donor"}]}}}, "agreement": "The functionals r²SCAN, HSE06 and DD-RSH-CAM agree that this defect can turn positive (a donor level), and that it is stable at a charge of +1 and 0. A level counts here however deep it is, and needn't dope the crystal. The one level that can be compared is (+1/0): r²SCAN, HSE06 and DD-RSH-CAM make it shallow by the same hydrogen-like model, and differ by under 1% of the gap. These results aren't independent: the hybrids start from r²SCAN's structures and spins, or from each other's, and try no other charge, and r²SCAN takes HSE06's band edges.", "formation_energy_from_the_elements_in_mid_gap": {"about": "The guest comes from its element at 0 K, and any atom that it replaces returns to its own, so no compound limits their chemical potentials. The Fermi level is in the middle of HSE06's gap, and each method has its own lowest charge there. The elements have r²SCAN's structures and magnetic orders in each method, but for weak moments and moves worth under 0.05 eV, and any change that r²SCAN found in a larger supercell is added in each. Unless it's noted otherwise, the r²SCAN and rev-vdW-DF2 values are VASP's, shifted by our DFT code's difference from it on single points in r²SCAN. The HSE06 value comes from the same code and supercells as its levels, with no dispersion forces. The rev-vdW-DF2 value comes from single points in VASP on r²SCAN's structures and spins, at each charge within 0.5 eV of the lowest in r²SCAN. HSE06's and rev-vdW-DF2's formation energies haven't been checked against measurements.", "r²SCAN": {"program": "VASP, shifted towards our DFT code", "charge": 1, "energy_eV": 0.31}, "HSE06": {"program": "our DFT code", "charge": 1, "energy_eV": 0.52, "by_charge_with_fermi_level_at_valence_band_top_eV": {"+1": -1.17}}, "rev-vdW-DF2": {"program": "VASP, shifted towards our DFT code", "charge": 1, "energy_eV": 0.48}, "agreement": {"on_the_sign": "they agree", "spread_eV": 0.21, "spread_as_percent_of_the_mean_size": 48}}, "explaining_quantities": {"about": "These are for the first supercell, and the charges that came out stable, except those whose energy is only an estimate. Each functional relaxes from the last one's structure, and stops once it's predicted to gain under 8 meV more (16 in r²SCAN, after its first step), so distances may be a few hundredths of an Å off its own minimum, or still the last one's. One k-point can split bonds that should be equal, by as much as 6% for a soft centre in a narrow gap, and so a splitting of that size doesn't show a real distortion. A guest's move off its site may be false too. Orbitals are Kohn–Sham ones at the supercell's one k-point, which misses the band edges, and count from that functional's own valence-band top with no correction for the cell's charge, so they aren't transition levels. The nearest atoms needn't all be bonded.", "host_band_edges_on_r²SCAN's_structure_with_the_mean_potentials_aligned": {"r²SCAN": {"valence_band_top_eV": 0.0, "conduction_band_bottom_eV": 2.7}, "HSE06": {"valence_band_top_eV": -0.45, "conduction_band_bottom_eV": 2.92}}, "host_static_permittivity_in_r²SCAN_principal_values": [8.5, 8.5, 8.5], "r²SCAN": {"moments_and_shares": "within VASP's atomic spheres", "by_charge": {"+1": {"no_atom_moved_in_this_functional": true, "nearest_atoms_Å": {"Zn": [2.56, 2.56, 2.56, 2.56], "S": [2.69, 2.69, 2.69, 2.69, 2.7, 2.7]}, "largest_move_of_a_host_atom_Å": 0.23, "the_cell's_moment_μB": 0, "highest_filled_orbital": {"eV": -0.13, "percent_on_the_guest": 0}, "lowest_empty_orbital": {"eV": 3.52, "percent_on_the_guest": 0}}}}, "HSE06": {"moments_and_shares": "Hirshfeld's and Voronoi's, in our DFT code", "by_charge": {"+1": {"no_atom_moved_in_this_functional": true, "nearest_atoms_Å": {"Zn": [2.56, 2.56, 2.56, 2.56], "S": [2.69, 2.69, 2.69, 2.69, 2.7, 2.7]}, "largest_move_of_a_host_atom_Å": 0.23, "the_cell's_moment_μB": 0, "highest_filled_orbital": {"eV": -0.16, "percent_on_the_guest": 0}, "lowest_empty_orbital": {"eV": 4.25, "percent_on_the_guest": 1}}}}, "DD-RSH-CAM": {"moments_and_shares": "Hirshfeld's and Voronoi's, in our DFT code", "by_charge": {"+1": {"nearest_atoms_Å": {"Zn": [2.56, 2.56, 2.57, 2.57], "S": [2.67, 2.67, 2.67, 2.67, 2.67, 2.67]}, "largest_move_of_a_host_atom_Å": 0.23, "the_cell's_moment_μB": 0, "highest_filled_orbital": {"eV": -0.17, "percent_on_the_guest": 0}, "lowest_empty_orbital": {"eV": 4.99, "percent_on_the_guest": 1}}}}}, "structure": {"host": {"relaxed_in": "r²SCAN", "relaxed_by": "our DFT code", "cell": {"a": 5.39}, "sites": [["Zn", "4a", 0, 0, 0], ["S", "4c", 0.25, 0.25, 0.25]], "starting_structure": "a measured one from the Crystallography Open Database"}, "defect_in_r²SCAN": {"supercell_vectors_Å": [[-8.085, 0.0, 8.085], [0.0, 8.085, 8.085], [-8.085, 8.085, 0.0]], "the_16_nearest_atoms_from_the_guest_by_charge_Å": {"+1": [["Zn", -1.48, -1.48, 1.47], ["Zn", 1.48, 1.48, 1.47], ["Zn", 1.48, -1.47, -1.48], ["Zn", -1.48, 1.48, -1.48], ["S", 0.0, 2.69, 0.0], ["S", -2.69, 0.0, 0.0], ["S", 0.0, -0.01, 2.69], ["S", 2.69, -0.01, 0.0], ["S", 0.0, -0.01, -2.7], ["S", 0.0, -2.7, 0.0], ["Zn", 1.36, -1.36, 4.04], ["Zn", 1.36, -4.05, 1.35], ["Zn", 4.05, -1.36, 1.35], ["Zn", -1.36, 1.36, 4.05], ["Zn", -4.05, -1.36, -1.36], ["Zn", 1.36, 4.05, -1.36]]}}}, "notes": {"on all the methods": ["Charges from +1 to −1 were calculated, in a supercell of 54 atoms whose images lie 11.4 Å apart. There, at one mean-value k-point, away from Γ, VASP relaxed 33 defect structures with PBEsol, and then, with r²SCAN, the best at each charge that the defect held. A relaxation stops, often at its first step in the second functional, once it is predicted to gain under 4 meV more in the first or 8 meV in the second (16 after its first step), and that gain is counted. One that runs out of steps may have up to 50 meV left. The size correction (after Kumagai and Oba) uses a static permittivity of 8.5. Of the structures in PBEsol, 24 began from random places, at a charge of +1. An earlier best structure at each such charge was also relaxed further in PBEsol, towards a tolerance of 0.2 meV. Where PBEsol left other forms near the best there, the lowest few were relaxed in r²SCAN too. That stage found no clearly lower state that is counted.", "Only its likeliest places and some random ones were calculated, so a lower one may have been missed.", "A guest that takes a host atom's site, and leaves that atom between the others, can count as this defect too, but the search often misses such forms. The values aren't compared with those of the two as separate defects, which may cost less.", "Only the nearest neighbours are listed, so longer bonds may be left out.", "Every value leaves out spin–orbit coupling, which in r²SCAN narrows the host's gap by 0.02 eV (1%).", "The host was relaxed with its symmetry kept. On a coarser k-mesh that both codes took, VASP's gap with the supercell's PAW files differs from our DFT code's in HSE06 by −0.023 eV (−0.7%), and in DD-RSH-CAM by −0.018 eV (−0.4%).", "DD-RSH-CAM's share of exact exchange comes from the electronic permittivity in r²SCAN, and wasn't made self-consistent. Fitted to the screening in the random-phase approximation on r²SCAN's bands, its inverse range is 1.30 Å⁻¹.", "The search can still miss a lower structure. In 91 settled defects of a random sample, twelve further random starting structures at each charge that they held lowered the least energy at some Fermi level by over 0.1 eV in 11, in r²SCAN's first supercell. The median of those falls was 0.4 eV (17% of the gap), and the largest 1.9 eV. Counting unstable charges too, 27 of 424 states fell by over 0.1 eV. This record's search had one more round than was tested there, and how often that still misses a structure wasn't measured.", "To scale any error here, 0.1 eV is 3% of this crystal's gap in HSE06. The tests and other runs of ours that the methods' notes cite mostly used earlier builds of the programs."], "on r²SCAN": ["Aligned by the mean electrostatic potential, HSE06's valence-band top lies 0.45 eV below r²SCAN's, and its conduction-band bottom 0.22 eV above r²SCAN's, whose gap is 2.70 eV with the supercell's settings. Unless it is said below, a deep level stays put while those edges move, so its depth changes by that edge's shift.", "With r²SCAN, VASP also relaxed the states that are stable or nearly so in a larger supercell, of 128 atoms whose images lie 15.2 Å apart, and corrected them likewise. That changed their energies by −0.05 eV at +1. The results include those changes, while the structures are the first cell's. Any other charge takes the change of the nearest one that was repeated. Counting from the valence-band top, the first cell alone gave (+1/0) shallow, about 0.038 eV from the conduction-band bottom by a hydrogen-like model.", "The level (+1/0) is shallow: no deeper state of its electron was found by a search that began in PBEsol, and a hydrogen-like model with a calculated band mass of 0.2 free-electron masses binds it by roughly 0.038 eV.", "At a charge of +1, it has 4 Zn at 2.56 Å and 6 S at 2.69 Å.", "From its element at 0 K, whatever else that would form, it costs 1.02 eV less.", "With the Fermi level less than 0.36 eV above the valence-band top its energy is below zero, so it would form until it had pushed the Fermi level back.", "HSE06 often makes so wide a gap too narrow, by a few tenths of an eV or, in the widest, by over 2 eV, so levels may lie further from one edge or both than is given, and one just inside the true gap may be missed. The edges' error also passes into the formation energies of charged states, and of those with a shallow or localised carrier.", "The chemical potentials rest on energies at 0 K in r²SCAN, by our DFT code, of the elements, the host and any competing phases, each relaxed within its symmetry and searched for lower magnetic states in small cells. Those phases were picked from lists of known and predicted crystals by earlier calculations and learned potentials' estimates, so one may have been missed. Unmeasured cells that seem to be only the host with a little of the guest weren't counted.", "The potentials depend on a compound of which our lists have no measured structure. If it isn't really so stable, the defect would usually cost less."], "on HSE06": ["Our DFT code then relaxed the perfect cell and two of the defect's structures in HSE06, on the same lattice. The perfect cell's atoms hardly moved. The valence-band top is the perfect cell's highest level, moved by HSE06's step from its k-point to the true top, and the gap of 3.4 eV is HSE06's by our DFT code.", "At each structure's end our DFT code searched for a lower electronic state, with the net spin free. The atoms were held in that search, so it can miss a state that is lower only once they have moved. For the states that count it found none more than 0.03 eV lower.", "With r²SCAN, VASP also relaxed the states that are stable or nearly so in a larger supercell, of 128 atoms whose images lie 15.2 Å apart, and corrected them likewise. That changed their energies by −0.05 eV at +1. HSE06 wasn't run in that cell, and its energies at those charges are given the same changes. Any other charge takes the change of the nearest one that was repeated.", "As the Fermi level rises through the gap, the defect's charge goes from +1 to 0. (+1/0) is shallow: no deeper state of its electron was found, and a hydrogen-like model with a calculated band mass of 0.2 free-electron masses binds it by roughly 0.038 eV. No negative state was found to be stable in the gap.", "Counting from the valence-band top, the study from r²SCAN's energies, in the same gap, has (+1/0) shallow, about 0.038 eV from the conduction-band bottom by a hydrogen-like model.", "At a charge of +1, it has 4 Zn at 2.56 Å and 6 S at 2.69 Å.", "In HSE06 some of the charge is in a band at a charge of 0, so that state is left out.", "The defect's own relaxation in HSE06 gained 0.00 eV at +1.", "These further numbers aren't settled. A state at a charge of 0 isn't counted, since some of the charge is in a band. If it is counted, then by HSE06's own states, at +1 and 0, (+1/0) lies 0.58 eV inside the conduction band. The energy of so spread an electron depends on the cell. At its one k-point, the perfect crystal's lowest empty level lies 0.96 eV above the conduction-band bottom, and the electron gains up to 0.12 eV by exchange with itself.", "A shallow level's depth isn't the hybrid's own, since the model takes the mass and permittivity that the study in r²SCAN used. HSE06 often makes so wide a gap too narrow, by a few tenths of an eV or, in the widest, by over 2 eV, so levels may lie further from one edge or both than is given, and one just inside the true gap may be missed."], "on DD-RSH-CAM": ["Our DFT code then relaxed the perfect cell and two of the defect's structures in DD-RSH-CAM, on the same lattice. The perfect cell's atoms hardly moved. The valence-band top is the perfect cell's highest level, moved by DD-RSH-CAM's step from its k-point to the true top, and the gap of 4.1 eV is DD-RSH-CAM's by our DFT code. DD-RSH-CAM's share of exact exchange falls from 100% at short range to 18% at long range, which is the inverse of the crystal's electronic permittivity, and is half way between at 0.4 Å.", "At each structure's end our DFT code searched for a lower electronic state, with the net spin free. The atoms were held in that search, so it can miss a state that is lower only once they have moved. For the states that count it found none more than 0.03 eV lower.", "With r²SCAN, VASP also relaxed the states that are stable or nearly so in a larger supercell, of 128 atoms whose images lie 15.2 Å apart, and corrected them likewise. That changed their energies by −0.05 eV at +1. DD-RSH-CAM wasn't run in that cell, and its energies at those charges are given the same changes. Any other charge takes the change of the nearest one that was repeated.", "As the Fermi level rises through the gap, the defect's charge goes from +1 to 0. (+1/0) is shallow: no deeper state of its electron was found, and a hydrogen-like model with a calculated band mass of 0.2 free-electron masses binds it by roughly 0.038 eV. No negative state was found to be stable in the gap.", "Counting from the valence-band top, the study from r²SCAN's energies, in HSE06's gap of 3.4 eV, has (+1/0) shallow, about 0.038 eV from the conduction-band bottom by a hydrogen-like model.", "At a charge of +1, it has 4 Zn at 2.56 Å and 6 S at 2.67 Å.", "In DD-RSH-CAM some of the charge is in a band at a charge of 0, so that state is left out.", "The defect's own relaxation in DD-RSH-CAM gained 0.01 eV at +1.", "These further numbers aren't settled. A state at a charge of 0 isn't counted, since some of the charge is in a band. If it is counted, then by DD-RSH-CAM's own states, at +1 and 0, (+1/0) lies 0.39 eV inside the conduction band. The energy of so spread an electron depends on the cell. At its one k-point, the perfect crystal's lowest empty level lies 1.00 eV above the conduction-band bottom, and the electron gains up to 0.32 eV by exchange with itself.", "A shallow level's depth isn't the hybrid's own, since the model takes the mass and permittivity that the study in r²SCAN used."]}, "run_times": ["HSE06 single point, with a search for lower states, in our DFT code (54 atoms): 135 s on 8 vCPUs (AMD EPYC).", "HSE06 relaxation, with a search for lower states, in our DFT code, 3 runs (54 to 55 atoms): 72 to 142 s each on 8 vCPUs (AMD EPYC).", "HSE06 band edges of the host in our DFT code (2 atoms): 4 s on 16 vCPUs (AMD EPYC).", "DD-RSH-CAM single point, with a search for lower states, in our DFT code (54 atoms): 184 s on 8 vCPUs (AMD EPYC).", "DD-RSH-CAM relaxation, with a search for lower states, in our DFT code, 3 runs (54 to 55 atoms): 77 to 257 s each on 8 vCPUs (AMD EPYC).", "DD-RSH-CAM band edges of the host in our DFT code (2 atoms): 7 s on 16 vCPUs (AMD EPYC).", "HSE06 single point of a reference in our DFT code (1 atoms): 14 s on 8 vCPUs (AMD EPYC).", "r²SCAN single point, with a search for lower states, in our DFT code, 2 runs (54 to 55 atoms): 27 to 62 s each on 8 vCPUs (AMD EPYC, Intel Xeon).", "r²SCAN single point of a reference in our DFT code (1 atoms): 6 s on 8 vCPUs (AMD EPYC)."]}